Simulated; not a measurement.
{"formula": "Sr2MgMoO6", "space_group": "Fm-3m", "property": "Bader charges", "method": {"name": "r²SCAN, with Bader's analysis of the density", "program": "our DFT code", "known_error": "In our tests on over 100 crystals, our DFT code's and VASP's mean charges of an element differed by 0.01 e in the median, and by about 0.3 e at most, in perchlorates, where our DFT code's match a calculation with all the electrons."}, "notes": ["A Bader charge is not an oxidation state: in a salt it's usually smaller, and in an alloy it also counts how the atoms share the space.", "Our own script averages the atoms' charges, and gives any maximum of the density on a bond between two like atoms of a non-metal or metalloid to those atoms.", "The remaining notes are on the crystal's structure and ground state.", "A measured crystal that otherwise matches it is reported with a distortion to a lower symmetry, which the calculated one lacks.", "The gap in r²SCAN is typically 20 to 30% too narrow, by our tests."], "structure": {"cell": {"a": 7.897}, "sites": [["Sr", "8c", 0.25, 0.25, 0.25], ["Mg", "4a", 0, 0, 0], ["Mo", "4b", 0.5, 0.5, 0.5], ["O", "24e", 0.2582, 0, 0]], "relaxed_in": "r²SCAN", "starting_structure": "a calculated one from the Materials Project"}, "values": {"mean_charges_e": {"Sr": 1.65, "Mg": 1.76, "Mo": 2.88, "O": -1.32}, "mean_basin_volumes_Å3": {"Sr": 16.0, "Mg": 4.3, "Mo": 8.1, "O": 13.1}}, "ground_state": {"method": "r²SCAN", "program": "our DFT code", "energy_above_hull_meV_per_atom": 5, "magnetic_order": "none"}, "notes_on_the_results": {"notes": ["The remaining notes are on the crystal's structure and ground state.", "The crystal lies 5 meV per atom above another structure of this formula, in space group I4/m."]}, "run_times": {"this_property": ["Our DFT code, r²SCAN single point with Bader charges (10 atoms, 7×7×7 k-mesh): 9 s on 4 vCPUs (AMD EPYC)."]}}